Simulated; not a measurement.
{"formula": "La2NiScO6", "space_group": "P2_1/c", "property": "orbital make-up of the electronic states", "method": {"name": "r²SCAN+U (U = 2.4 eV on Ni), with Löwdin's projections of the states", "program": "our DFT code", "known_error": "In our tests on eleven compounds of Cr to Ni, VASP's U, which acts on other orbitals than our DFT code's, gave the d states 1 to 9 points more of the valence edge, in one made the lowest empty state another band's, and moved the d states' centre up by up to 0.4 eV and the anion's p down by up to 0.6 in the five where those were compared, while another choice of orbitals often changes a share by 10 to 60% of itself."}, "notes": ["Our DFT code projects the states on free atoms' orbitals, made orthogonal by Löwdin's method, and our own script averages over energy, so counts and shares are approximate.", "A shell's centre is the mean energy of the middle 80% of its filled states, over all its element's atoms, and its marks are the means around their 10% and 90% points. Its count includes its share of the bonds, so a formally empty shell has one too.", "What a shell has below the lowest energy that is counted, as in the 2s bands of N, O and F, is left out, so its count can be short.", "Energies are from the valence-band top, and states are counted down to −12 eV. A shell may have gaps between its marks, so its centre is a mean and needn't be a level. Weight in a distant band can pull a mark far out, and the centre too.", "The U lowers the filled states of the shell that it acts on and raises the empty ones, so these figures depend on its size.", "The shares of the highest filled and the lowest empty state are means over any states that are degenerate with them. Those within 0.3 eV can differ, since a flatter band nearby can outweigh that state.", "The rest of the states lies in shells that aren't named, such as most elements' outer s, or in no orbital, as between the atoms. Most metals' empty p shells aren't projected on, so their neighbours' counts and shares take in part of that weight.", "The d shells of La and Sc are wide enough to take in part of the neighbours' states, so their weight in the filled states can be too high.", "The f shell of La is empty in the free atom, so its count is mixed in from other states, and its weight in the filled states depends much on the projection.", "The remaining notes are on the crystal's structure and ground state.", "In our tests on oxides, the gap in r²SCAN with a U missed measured ones by 0.5 eV on average, and was about as often too wide as too narrow.", "r²SCAN+U can choose the wrong magnetic order, or give one to a crystal that really has none."], "caution": "The crystal's structure or ground state is in some doubt; see the notes after the results.", "structure": {"cell": {"a": 5.514, "b": 5.485, "c": 9.755, "beta": 123.05}, "sites": [["La", "4e", 0.2382, 0.0279, 0.7465], ["Ni", "2a", 0, 0, 0], ["Sc", "2d", 0.5, 0, 0.5], ["O", "4e", 0.1654, 0.2297, 0.4575], ["O", "4e", 0.2211, 0.7109, 0.4549], ["O", "4e", 0.3354, 0.0136, 0.2533]], "relaxed_in": "r²SCAN+U (U = 2.4 eV on Ni)", "starting_structure": "a calculated one from the Alexandria database"}, "values": {"filled_shells": {"La 5d": {"electrons_per_atom": 1.1, "centre_eV": -2.67, "lower_mark_eV": -4.4, "upper_mark_eV": -1.1}, "La 4f": {"electrons_per_atom": 0.2, "centre_eV": -1.78, "lower_mark_eV": -3.8, "upper_mark_eV": -0.8}, "Ni 3d": {"electrons_per_atom": 8.0, "centre_eV": -3.31, "lower_mark_eV": -5.0, "upper_mark_eV": -1.0}, "Sc 3d": {"electrons_per_atom": 1.2, "centre_eV": -2.78, "lower_mark_eV": -4.5, "upper_mark_eV": -1.3}, "O 2p": {"electrons_per_atom": 4.9, "centre_eV": -2.25, "lower_mark_eV": -4.4, "upper_mark_eV": -0.8}}, "shares_within_0.3_eV_of_the_valence_band_top_percent": {"O 2p": 70, "Ni 3d": 21, "Sc 3d": 2, "La 5d": 1, "La 4f": 1, "the rest": 4}, "shares_within_0.3_eV_of_the_conduction_band_bottom_percent": {"O 2p": 45, "Ni 3d": 42, "Sc 3d": 6, "La 5d": 1, "La 4f": 1, "the rest": 6}, "shares_of_the_highest_filled_state_percent": {"O 2p": 73, "Ni 3d": 20, "Sc 3d": 1, "La 4f": 1, "La 5d": 1, "the rest": 4}, "shares_of_the_lowest_empty_state_percent": {"Ni 3d": 43, "O 2p": 38, "Sc 3d": 12, "La 5d": 1, "the rest": 6}}, "ground_state": {"method": "r²SCAN+U", "program": "our DFT code", "energy_above_hull_meV_per_atom": 39, "magnetic_order": "antiferromagnetic"}, "notes_on_the_results": {"notes": ["The remaining notes are on the crystal's structure and ground state.", "The electrons with a U may settle in several states, and this is the lowest that a search found in this cell."]}, "run_times": {"this_property": ["Our DFT code, r²SCAN+U single point with density of states (40 atoms, 108 k-points, 400-point k-mesh for the density of states, spin-polarised): 7.8 min on 16 vCPUs (AMD EPYC)."]}}